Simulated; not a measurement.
{"material": "YTe on ZnO(0001)", "family": "contacts to zinc oxide and gallium oxide", "design": {"semiconductor": "ZnO", "face": "(0001)", "contact": "YTe"}, "name": "YTe on ZnO(0001)", "semiconductor": "ZnO", "semiconductor_face": "(0001)", "contact": "YTe", "contact_structure": "relaxed from COD 9008769", "contact_space_group": "Fm-3m", "spin": "none, so any magnetic order is left out", "terminating_element": null, "segregated_element": null, "method": "Periodic cells of alternating semiconductor and contact, each with two interfaces and its own orientation of the contact, which takes the strain. The learned potential PET-MAD chose each cell's endings and arrangement. Our DFT code then relaxed all but the semiconductor's middle in r²SCAN (PAW, 480 eV). A barrier joins r²SCAN's Fermi level to the bulk's HSE06 band edges through the electrostatic potential in that middle, with spin–orbit coupling in the valence edge. It is the named face's, and the interface energy is the mean of that face's and the opposite one's. The interface energy is against the bulk semiconductor and the strained contact, whose strain energy is the learned potential's, at the chemical potentials given, which are in the middle of any range that is left free, and against the pure element for any added atoms. That with no reservoir has each cell at the potentials that favour it least, of those that the two crystals allow. A relaxation has settled once its forces are under 0.12 eV/Å and the next step promises under 0.03 eV, or once they are under 0.35 eV/Å and two steps have gained under 0.03 eV.", "check_against_measurements": {"summary": "This method failed its comparison with measurements on such contacts. Against published electron barriers of 28 contacts on ZnO and β-Ga₂O₃, it was 0.57 eV off (root mean square), and 0.28 eV too low on average. The difference between two contacts was 0.75 eV off, which is worse than the 0.25 eV of predicting none, as it makes barriers vary with the metal far more than measured ones do. Compounds and interface energies are unchecked. That comparison came before the search was made to favour stoichiometric faces, and a rerun of most of its cases was still worse than predicting none. The calculated gaps of ZnO and β-Ga₂O₃ are only 2.50 and 4.19 eV, against a measured 3.35 (as quoted in Allen's thesis, University of Canterbury, 2008) and 4.88 (as quoted by Mock et al., Physical Review B 96, 245205, 2017), so hole barriers are probably too low. So these values are this method's, and aren't known to be a real contact's.", "properties": {}}, "notes": ["on this polar face the barrier is rough, as the potential's slope in the semiconductor's middle is followed in a straight line to the face", "every interface is clean and at 0 K; the search lets the outer 3 to 4 Å of each crystal mix, which for a reactive metal can take up most or all of the contact, as that may be only 11 Å thick", "the search is short and can miss the lowest arrangement, and the barriers have no image lowering or band bending", "the k-mesh is shifted to leave out the zone's centre, so states at a band's very edge aren't sampled; a negative barrier means that the Fermi level lies in the band, and its size is rough", "VASP supplied the band edges' small steps from the k-mesh to the true extrema, and the spin–orbit shift", "in choosing the cells, any more or less O than a stoichiometric face has was priced at whichever end of the semiconductor's range of chemical potentials favours it least", "the search could add or remove outer atoms, so the element that meets the contact needn't be the one that usually ends this face"], "caution": "Some of these results are doubtful; see the notes after them.", "electron_barrier_eV": -0.31, "hole_barrier_eV": 2.81, "hse06_band_gap_eV": 2.5, "interface_energy_J_per_m2": -2.9, "interface_energy_with_no_reservoir_J_per_m2": -0.31, "values_are": "means over the cells", "cells_without_a_result": 0, "barrier_standard_error_eV": 0.27, "barrier_standard_error_is": "from the 0.27 eV by which such a contact's cells usually scatter", "chemical_potentials_against_the_elements_eV": {"Zn": -1.64, "O": -1.64, "Y": -1.54, "Te": -1.54}, "cells": [{"contact_face": "(111)", "contact_strains_percent": [-1.7, -1.7], "area_angstrom2": 63.6, "formula": "O62Te16Y23Zn56", "electron_barrier_eV": -0.31, "hole_barrier_eV": 2.81, "interface_energy_J_per_m2": -2.9, "rough_electron_barrier_at_the_opposite_face_eV": 0.05, "depth_of_the_deepest_atom_whose_bonding_differs_from_the_bulks_angstrom": 5.5, "k_mesh": [4, 4, 1], "largest_force_eV_per_angstrom": 0.104, "relaxation_settled": true, "thickest_mixed_layer_angstrom": 3.0, "contact_atoms": 39, "contact_atoms_over_3.6_angstrom_from_the_semiconductors": 25, "structure_from_the_learned_potential": {"lattice_angstrom": [[-1.619, 8.415, 0.0], [-6.478, -5.61, 0.0], [2.357, 2.8, 41.905]], "species": ["Te", "Te", "Te", "Te", "Y", "Y", "O", "O", "O", "O", "Y", "Y", "O", "Zn", "O", "O", "Zn", "Y", "Zn", "Zn", "Zn", "Zn", "Zn", "O", "O", "O", "O", "O", "O", "O", "Zn", "Zn", "Zn", "Zn", "Zn", "Zn", "Zn", "O", "O", "O", "O", "O", "O", "O", "Zn", "Zn", "Zn", "Zn", "Zn", "Zn", "Zn", "O", "O", "O", "O", "O", "O", "O", "Zn", "Zn", "Zn", "Zn", "Zn", "Zn", "Zn", "O", "O", "O", "O", "O", "O", "O", "Zn", "Zn", "Zn", "Zn", "Zn", "Zn", "Zn", "O", "O", "O", "O", "O", "O", "O", "Zn", "Zn", "Zn", "Zn", "Zn", "Zn", "Zn", "O", "O", "O", "O", "O", "O", "O", "Zn", "Zn", "Zn", "Zn", "Zn", "Zn", "Zn", "Zn", "Zn", "Zn", "Zn", "Zn", "O", "O", "O", "O", "O", "Zn", "O", "Zn", "Y", "Y", "O", "O", "O", "Y", "O", "O", "O", "Y", "O", "Y", "Y", "Te", "Te", "Te", "Te", "Y", "Y", "Y", "Y", "Te", "Te", "Te", "Te", "Y", "Y", "Y", "Y", "Te", "Te", "Te", "Te", "Y", "Y", "Y", "Y"], "cartesian_positions_angstrom": [[-5.851, 2.277, -16.105], [-5.02, -1.952, -16.066], [-1.61, 0.893, -16.058], [-2.538, 5.067, -15.967], [-3.941, 0.454, -14.069], [-4.183, 4.908, -13.179], [-5.841, 0.113, -13.212], [-4.107, 2.546, -13.236], [-4.608, -3.975, -12.92], [-3.386, -1.413, -13.08], [-6.366, 2.253, -12.748], [-5.733, -2.098, -12.644], [-0.854, 2.526, -11.538], [-2.802, 2.511, -11.745], [-3.097, 4.526, -11.262], [-7.677, 2.323, -11.025], [-3.243, -0.85, -11.16], [-0.894, 0.856, -10.034], [-1.335, 4.655, -10.28], [-4.608, 5.333, -10.07], [-3.947, 1.262, -10.094], [-6.271, 1.619, -9.875], [-5.346, -0.959, -9.897], [-6.526, -3.794, -8.228], [-4.816, 4.702, -8.239], [-1.667, 4.68, -8.263], [-1.539, -0.791, -8.301], [-6.503, 1.882, -7.963], [-3.197, 1.799, -8.269], [-4.918, -0.978, -7.992], [-4.776, 2.824, -7.556], [-1.657, 2.843, -7.538], [-4.883, -2.902, -7.539], [-3.219, -0.068, -7.522], [-3.203, 5.745, -7.601], [-1.623, 8.403, -7.328], [-6.564, -0.033, -7.414], [-4.859, -2.835, -5.571], [-6.498, -0.008, -5.476], [-3.239, -0.009, -5.553], [-4.824, 2.818, -5.582], [0.002, 0.011, -5.425], [-1.628, 2.815, -5.583], [-3.242, 5.634, -5.624], [-6.49, -3.702, -4.882], [-1.663, 4.678, -4.892], [-4.858, -0.961, -4.911], [-6.43, 1.878, -4.891], [-1.64, -0.948, -4.879], [-3.233, 1.856, -4.903], [-4.842, 4.68, -4.913], [-6.478, -3.74, -2.929], [-1.619, 4.675, -2.929], [-4.858, -0.935, -2.929], [-6.478, 1.87, -2.929], [-1.619, -0.935, -2.929], [-3.239, 1.87, -2.929], [-4.858, 4.675, -2.929], [-4.858, -2.805, -2.296], [-6.478, 0.0, -2.296], [-3.239, 0.0, -2.296], [-4.858, 2.805, -2.296], [0.0, 0.0, -2.296], [-1.619, 2.805, -2.296], [-3.239, 5.61, -2.296], [-4.858, -2.805, -0.316], [-6.478, 0.0, -0.316], [-3.239, 0.0, -0.316], [-4.858, 2.805, -0.316], [0.0, 0.0, -0.316], [-1.619, 2.805, -0.316], [-3.239, 5.61, -0.316], [-6.478, -3.74, 0.316], [-1.619, 4.675, 0.316], [-4.858, -0.935, 0.316], [-6.478, 1.87, 0.316], [-1.619, -0.935, 0.316], [-3.239, 1.87, 0.316], [-4.858, 4.675, 0.316], [-6.478, -3.74, 2.296], [-1.619, 4.675, 2.296], [-4.858, -0.935, 2.296], [-6.478, 1.87, 2.296], [-1.619, -0.935, 2.296], [-3.239, 1.87, 2.296], [-4.858, 4.675, 2.296], [-4.858, -2.805, 2.929], [-6.478, 0.0, 2.929], [-3.239, 0.0, 2.929], [-4.858, 2.805, 2.929], [0.0, 0.0, 2.929], [-1.619, 2.805, 2.929], [-3.239, 5.61, 2.929], [-4.865, -2.846, 4.994], [-6.474, -0.012, 4.995], [-3.242, 0.064, 4.89], [-4.939, 2.793, 4.858], [0.018, 0.007, 4.944], [-1.614, 2.812, 4.926], [-3.228, 5.653, 4.942], [-6.533, -3.748, 5.609], [-1.638, 4.629, 5.647], [-4.797, -0.946, 5.449], [-6.472, 1.878, 5.64], [-1.66, -0.873, 5.652], [-3.272, 1.93, 5.671], [-4.814, 4.641, 5.261], [-0.357, -0.328, 7.657], [-4.544, -3.031, 7.932], [-2.564, 5.258, 7.866], [-4.056, 2.718, 7.789], [-6.489, -0.291, 7.595], [-6.534, 1.713, 7.766], [-4.684, -1.096, 7.525], [-6.282, -3.919, 7.701], [-4.428, 4.683, 8.462], [-0.872, -1.688, 9.172], [-2.936, -0.099, 7.753], [-2.955, 1.408, 9.008], [-1.131, 2.26, 8.983], [-7.009, 1.53, 10.191], [-2.241, -2.756, 10.622], [-1.192, 2.762, 10.777], [-2.291, -0.639, 11.605], [-5.319, 0.371, 10.838], [-3.244, 1.379, 11.152], [-4.184, 3.454, 11.505], [-1.674, 5.788, 11.654], [-4.407, -2.675, 11.414], [-6.259, -1.466, 11.622], [-5.741, -5.501, 11.793], [-0.716, -0.978, 12.922], [-4.194, -4.367, 12.674], [-2.63, 0.882, 14.89], [-5.885, -1.99, 14.842], [-3.482, 5.092, 14.946], [-6.635, 2.228, 15.201], [-4.26, -3.707, 16.811], [-1.127, -0.983, 16.823], [-4.965, 0.263, 16.75], [-1.817, 3.192, 16.682], [-3.443, -1.483, 18.698], [-0.225, 1.358, 18.6], [-4.24, 2.722, 18.554], [-1.011, 5.53, 18.552], [-6.679, 2.268, 20.369], [-3.422, 5.054, 20.426], [-5.898, -1.929, 20.427], [-2.635, 0.872, 20.438], [-4.268, -3.825, 22.216], [-0.966, -1.0, 22.227], [-5.09, 0.412, 22.219], [-1.824, 3.196, 22.281], [-0.997, 5.545, 24.119], [-4.299, 2.719, 24.077], [-0.184, 1.324, 24.127], [-3.417, -1.453, 23.972]]}, "structure_relaxed_in_r2scan": {"lattice_angstrom": [[-1.619, 8.415, 0.0], [-6.478, -5.61, 0.0], [2.252, 2.822, 41.933]], "species": ["Te", "Te", "Te", "Te", "Y", "Y", "O", "O", "O", "O", "Y", "Y", "O", "Zn", "O", "O", "Zn", "Y", "Zn", "Zn", "Zn", "Zn", "Zn", "O", "O", "O", "O", "O", "O", "O", "Zn", "Zn", "Zn", "Zn", "Zn", "Zn", "Zn", "O", "O", "O", "O", "O", "O", "O", "Zn", "Zn", "Zn", "Zn", "Zn", "Zn", "Zn", "O", "O", "O", "O", "O", "O", "O", "Zn", "Zn", "Zn", "Zn", "Zn", "Zn", "Zn", "O", "O", "O", "O", "O", "O", "O", "Zn", "Zn", "Zn", "Zn", "Zn", "Zn", "Zn", "O", "O", "O", "O", "O", "O", "O", "Zn", "Zn", "Zn", "Zn", "Zn", "Zn", "Zn", "O", "O", "O", "O", "O", "O", "O", "Zn", "Zn", "Zn", "Zn", "Zn", "Zn", "Zn", "Zn", "Zn", "Zn", "Zn", "Zn", "O", "O", "O", "O", "O", "Zn", "O", "Zn", "Y", "Y", "O", "O", "O", "Y", "O", "O", "O", "Y", "O", "Y", "Y", "Te", "Te", "Te", "Te", "Y", "Y", "Y", "Y", "Te", "Te", "Te", "Te", "Y", "Y", "Y", "Y", "Te", "Te", "Te", "Te", "Y", "Y", "Y", "Y"], "cartesian_positions_angstrom": [[-5.628, 2.272, -16.109], [-4.805, -1.902, -16.072], [-1.463, 0.902, -16.083], [-2.352, 5.098, -16.002], [-3.683, 0.484, -13.892], [-4.014, 4.899, -13.215], [-5.62, 0.127, -13.188], [-3.912, 2.568, -13.166], [-4.463, -3.988, -13.171], [-3.148, -1.412, -12.938], [-6.18, 2.277, -12.733], [-5.573, -2.159, -12.674], [-0.698, 2.306, -11.88], [-2.632, 2.694, -11.593], [-2.909, 4.698, -11.324], [-7.567, 2.272, -11.059], [-3.235, -1.104, -10.977], [-0.726, 0.924, -10.164], [-1.289, 4.758, -10.218], [-4.846, 4.805, -10.149], [-3.762, 1.273, -10.096], [-6.093, 1.78, -9.872], [-5.354, -0.767, -9.855], [-6.527, -3.796, -8.242], [-4.832, 4.68, -8.177], [-1.67, 4.709, -8.208], [-1.555, -0.792, -8.317], [-6.497, 1.898, -7.969], [-3.229, 1.79, -8.13], [-4.929, -0.971, -7.934], [-4.782, 2.817, -7.502], [-1.661, 2.841, -7.577], [-4.897, -2.891, -7.556], [-3.216, -0.082, -7.512], [-3.244, 5.752, -7.642], [-1.647, 8.406, -7.367], [-6.568, -0.006, -7.403], [-4.868, -2.837, -5.56], [-6.507, 0.001, -5.456], [-3.238, -0.019, -5.525], [-4.834, 2.816, -5.524], [-0.009, 0.012, -5.447], [-1.626, 2.818, -5.586], [-3.248, 5.638, -5.622], [-6.498, -3.704, -4.893], [-1.674, 4.676, -4.908], [-4.867, -0.961, -4.923], [-6.45, 1.886, -4.893], [-1.636, -0.953, -4.886], [-3.224, 1.853, -4.916], [-4.847, 4.692, -4.923], [-6.478, -3.74, -2.929], [-1.619, 4.675, -2.929], [-4.858, -0.935, -2.929], [-6.478, 1.87, -2.929], [-1.619, -0.935, -2.929], [-3.239, 1.87, -2.929], [-4.858, 4.675, -2.929], [-4.858, -2.805, -2.296], [-6.478, 0.0, -2.296], [-3.239, 0.0, -2.296], [-4.858, 2.805, -2.296], [0.0, 0.0, -2.296], [-1.619, 2.805, -2.296], [-3.239, 5.61, -2.296], [-4.858, -2.805, -0.316], [-6.478, 0.0, -0.316], [-3.239, 0.0, -0.316], [-4.858, 2.805, -0.316], [0.0, 0.0, -0.316], [-1.619, 2.805, -0.316], [-3.239, 5.61, -0.316], [-6.478, -3.74, 0.316], [-1.619, 4.675, 0.316], [-4.858, -0.935, 0.316], [-6.478, 1.87, 0.316], [-1.619, -0.935, 0.316], [-3.239, 1.87, 0.316], [-4.858, 4.675, 0.316], [-6.478, -3.74, 2.296], [-1.619, 4.675, 2.296], [-4.858, -0.935, 2.296], [-6.478, 1.87, 2.296], [-1.619, -0.935, 2.296], [-3.239, 1.87, 2.296], [-4.858, 4.675, 2.296], [-4.858, -2.805, 2.929], [-6.478, 0.0, 2.929], [-3.239, 0.0, 2.929], [-4.858, 2.805, 2.929], [0.0, 0.0, 2.929], [-1.619, 2.805, 2.929], [-3.239, 5.61, 2.929], [-4.865, -2.841, 4.975], [-6.476, -0.033, 4.946], [-3.251, 0.062, 4.872], [-4.96, 2.781, 4.862], [0.055, -0.015, 4.936], [-1.606, 2.806, 4.926], [-3.268, 5.684, 4.894], [-6.521, -3.77, 5.637], [-1.643, 4.664, 5.636], [-4.821, -0.932, 5.492], [-6.461, 1.804, 5.724], [-1.646, -0.859, 5.641], [-3.282, 1.94, 5.631], [-4.818, 4.634, 5.268], [-0.362, -0.311, 7.681], [-4.55, -2.998, 7.993], [-2.576, 5.278, 7.79], [-4.156, 2.747, 7.793], [-6.464, -0.556, 7.987], [-6.496, 1.642, 7.786], [-4.589, -1.075, 7.51], [-6.248, -3.924, 7.709], [-4.444, 4.67, 8.472], [-0.856, -1.658, 9.11], [-2.938, 0.112, 7.656], [-2.866, 1.638, 8.922], [-1.053, 2.677, 8.953], [-6.957, 1.541, 10.134], [-2.194, -2.723, 10.569], [-1.134, 2.645, 10.887], [-2.235, -0.607, 11.558], [-5.233, 0.469, 10.816], [-3.124, 1.458, 11.073], [-4.111, 3.526, 11.472], [-1.64, 5.806, 11.597], [-4.353, -2.638, 11.364], [-6.212, -1.436, 11.467], [-5.658, -5.5, 11.772], [-0.661, -0.959, 12.851], [-4.135, -4.327, 12.611], [-2.546, 0.855, 14.939], [-5.796, -1.978, 14.84], [-3.389, 5.089, 14.944], [-6.565, 2.237, 15.151], [-4.178, -3.727, 16.778], [-0.998, -0.997, 16.811], [-4.921, 0.292, 16.73], [-1.722, 3.198, 16.668], [-3.361, -1.473, 18.666], [-0.133, 1.347, 18.593], [-4.165, 2.724, 18.546], [-0.928, 5.531, 18.575], [-6.579, 2.29, 20.405], [-3.347, 5.055, 20.419], [-5.812, -1.93, 20.422], [-2.548, 0.907, 20.427], [-4.169, -3.773, 22.246], [-0.896, -0.973, 22.235], [-4.984, 0.425, 22.246], [-1.732, 3.236, 22.283], [-0.914, 5.584, 24.136], [-4.189, 2.758, 24.098], [-0.101, 1.36, 24.138], [-3.313, -1.422, 24.061]]}}], "notes_on_the_results": {"notes": ["in cell 1 one or more of the contact's atoms have at least four O neighbours, as in their oxide, which the mixed layer's thickness can miss; the barrier is that of this reacted interface", "in cell 1 the two interfaces together hold much more O than the semiconductor's formula gives, as the search could add and remove atoms; a real contact with less O to draw on could have another barrier", "at electron barriers under 0.37 eV the Fermi level is inside r²SCAN's own conduction band, whose electrons may hold the barrier up", "in its cell the two crystals have mixed, so the interface isn't abrupt: the barrier there is that of the mixed layer found, and not of the contact's own crystal and face, and the interface energy includes the heat of that reaction, as far as this thin cell and short search let it go", "the search could add or remove atoms at the chemical potentials given, as if from a reservoir, and the interface energy includes what that gained; had the two crystals been their only source, with pure elements left over, the same cells would give −0.31 J/m², or less if those elements reacted in turn"]}, "run_times": ["structure search with the learned potential PET-MAD (157 atoms): 928 s on 16 vCPUs (AMD EPYC).", "r²SCAN relaxation in our DFT code (157 atoms): 772 s on 16 vCPUs (Intel Xeon).", "r²SCAN single point in our DFT code (157 atoms): 1,132 s on 16 vCPUs (AMD EPYC)."]}